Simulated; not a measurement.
{"fragment": "COOH", "formula": "CHO2", "face": "NiAl(110)", "about": "Part of a network of reactions for the thermal atomic layer deposition of NiAl on itself. The slab was cut from the crystal at rev-vdW-DF2's lattice (a = 2.881 Å), and is 6.2 Å thick, with its lowest 50% of atoms held and Al and Ni outermost. In rev-vdW-DF2 it had the lowest surface energy of 8 endings of 5 low-index faces that aren't polar, each in its smallest cell, at chemical potentials midway between those of the film's equilibria with its two neighbouring solids. In rev-vdW-DF2's tests of this slab with Cl, CO and an adatom, a finer k-mesh than the energies' moved an energy of adsorption by up to 0.02 eV (1.2%), a wider cell (where the site was the same) by 0.01 eV (1.1%), and more held layers by 0.04 eV (2.9%), where the percentages are of those energies' mean size.", "method": "Plane-wave PAW DFT. rev-vdW-DF2 made the structures and vibrations, from starts that learned potentials proposed, and r²SCAN+rVV10, optB88-vdW and RPBE are single points on those structures. optB88-vdW is close kin to rev-vdW-DF2, so their agreement shows little, and RPBE has no dispersion, so it binds large fragments too weakly. A star marks what is adsorbed. Each fragment is alone in its cell on a clean face, where a film that grows is crowded and rough. Energies are electronic, with no zero-point energy unless they say so. The slab is Al32Ni32, with its lowest 32 atoms held, in a cell of 0.94 nm² by 22.5 Å, with a dipole correction. Its k-mesh is 2×2 shifted for structures and 3×3 for energies, which are extrapolated from a Gaussian smearing of 0.2 eV. Each energy had a search for lower electronic states. rev-vdW-DF2's also tested for a magnet, and the other methods have spin only where it found one. Free molecules and solids were relaxed in rev-vdW-DF2 too, in cells and meshes of their own, and each method has one cutoff for them and the slab. Atoms count as bonded within 1.22 times the sum of their covalent radii plus 0.1 Å, and hollows of different stacking aren't told apart. Wavenumbers are with the slab held still, so by the reduced mass the stretch of a bond to one of its atoms is too low, by up to about half where that atom is much the lighter.", "search": "The learned potential PET-MAD relaxed 112 starts, which were made by docking it at random sites. It then tried 64 changes to the lowest. Another learned potential relaxed 144 more starts. DFT relaxed 2 of the proposed structures.", "known_errors": ["Against 9 binding energies of H, O and small molecules on Ru, Rh and Ir, derived from measurements, the mean absolute error was 0.33 eV (29% of the mean size) in rev-vdW-DF2, 0.49 (43%) in r²SCAN+rVV10, 0.33 (29%) in optB88-vdW and 0.29 (25%) in RPBE. In rev-vdW-DF2, all of them were too strong. RPBE's error is mostly that of NH₃ and two alkanes, which it binds too weakly or not at all. In rev-vdW-DF2, 7 differences between them of over 0.2 eV (0.61 on average) were 25% off, and 100% had the right sign. So rev-vdW-DF2 missed our pass mark (0.2 eV and 25%, with differences under 50% off and 85% right in sign). Trends between faces are barely tested. No measured case had a halogen, a precursor or a large ligand, or was on Mo or a compound.", "A random 75 early fragments were searched again, about three times as hard and from another seed. In rev-vdW-DF2 that found a state over 0.1 eV lower (3% of a mean formation energy) in 6 of them, by at most 0.8 eV. The larger ones among them had had about 50 to 65 starts on PET-MAD, where later ones have 112."], "first_starts_that_became_something_else_on_PET-MAD": {"CO* + OH*": 18, "CO2* + H*": 2}, "formation_energy_eV": {"reaction": "2 H2O(g) + CH4(g) → COOH* + 3.5 H2(g)", "rev-vdW-DF2": 1.36, "r²SCAN+rVV10": 1.45, "optB88-vdW": 1.27, "RPBE": 2.17, "range": "0.90 eV, 58% of their mean size (0.18 eV without RPBE)", "signs": "agree"}, "in_rev-vdW-DF2": {"bonded": "O to 1 Al; C to 1 Al and 1 Ni", "bonds_to_the_slab_Å": {"O1–Al(s)": [1.89], "C2–Ni(s)": [1.89], "C2–Al(s)": [2.51]}, "own_bonds_Å": {"O1–C2": 1.28, "C2–O3": 1.34, "O3–H4": 0.98}, "bader_charge_e": -0.67, "bader_charges_e": {"O1": -1.3, "C2": 1.14, "O3": -1.08, "H4": 0.57}, "work_function_eV": {"clean": 4.89, "with_it": 4.94}, "d_band_centre_of_the_bonded_atoms_when_clean_eV": -1.53, "largest_move_of_a_slab_atom_Å": 0.17, "poses_and_their_eV_above_it_on_the_structures_mesh": [["O to 1 Al; C to 1 Al and 1 Ni", 0.0], ["O to 1 Al; C to 1 Al", 0.44]], "structure_Å": "O1 0.00 0.00 1.88; C2 0.39 -1.21 1.70; O3 0.59 -1.86 2.86; H4 0.84 -2.78 2.64; Al(s) -0.31 0.60 0.11; Ni(s) 0.60 -1.91 -0.04"}, "run_times": ["a search for a fragment's poses with the learned potential PET-MAD (68 atoms): 371 s on 16 vCPUs (AMD EPYC).", "relaxations with a learned potential, and not DFT (68 atoms): 29 s on one shared H100.", "rev-vdW-DF2 relaxation of a slab, 3 runs (64 to 68 atoms): 23 to 52 s each on 16 vCPUs (AMD EPYC).", "rev-vdW-DF2 single point on a slab, with a search for lower electronic states, 3 runs (64 to 68 atoms): 11 to 184 s each on 16 vCPUs (AMD EPYC).", "r²SCAN+rVV10 single point on a slab, with a search for lower electronic states, 2 runs (64 to 68 atoms): 71 to 133 s each on 16 vCPUs (AMD EPYC).", "optB88-vdW single point on a slab, with a search for lower electronic states, 2 runs (64 to 68 atoms): 18 to 37 s each on 16 vCPUs (AMD EPYC).", "RPBE single point on a slab, with a search for lower electronic states, 2 runs (64 to 68 atoms): 17 to 31 s each on 16 vCPUs (AMD EPYC).", "rev-vdW-DF2 force constants of an adsorbate by finite differences in the DFT code (68 atoms): 326 s on 16 vCPUs (AMD EPYC)."]}